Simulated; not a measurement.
{"formula": "Sr8Ag2Ga", "space_group": "Cm", "property": "magnetic ground state among collinear orders", "method": {"name": "r²SCAN", "program": "dft", "known_error": "On metals with no moment on V to Ni or in an f shell in our tests, it told rightly whether a magnet has a net moment or is an antiferromagnet in 4 of 7, gave moments to 7 of 18 that have no magnetic order, and made weak magnets' moments several times too large. Its competing phases and elements may have used any of our builds. Put on one zero, their energies agreed within 0.13 meV per atom in nine of ten, but about one magnetic run in fifty ended in another state."}, "notes": ["The moments are spins alone, and a site's is that within a sphere whose radius is about 0.4 of its atom's shortest bond.", "The polarisation is averaged over about 0.1 eV, and is negative since it favours the spin of the negative moments.", "r²SCAN can give a metal moments that are too large, or that the real one lacks, and can choose the wrong order."], "caution": "Some of these results are doubtful; see the notes after them.", "structure": {"cell": {"a": 9.671, "b": 14.355, "c": 7.168, "beta": 108.81}, "sites": [["Sr", "2a", 0, 0, 0], ["Sr", "2a", 0.2916, 0, 0.6256], ["Sr", "4b", 0.1379, 0.2959, 0.7978], ["Sr", "4b", 0.3549, 0.3702, 0.3988], ["Sr", "4b", 0.436, 0.1342, 0.1854], ["Ag", "4b", 0.1558, 0.1849, 0.3275], ["Ga", "2a", 0.6466, 0, 0.0225]], "relaxed_in": "r²SCAN", "starting_structure": "a calculated one from the Alexandria database"}, "values": {"magnetic_order": "ferrimagnetic", "kind_of_order_is_decided_in_this_method": true, "net_moment_μB_per_formula_unit": 0.02, "magnetisation_T": 0.001, "site_moments_μB": {"Ga": 0.13}, "spin_polarisation_at_fermi_level_percent": -34, "list_of_orders": [{"order": "parallel spins", "energy_meV_per_magnetic_atom": 0}, {"order": "no moments", "energy_meV_per_magnetic_atom": 82}]}, "ground_state": {"method": "r²SCAN", "program": "dft", "energy_above_hull_meV_per_atom": 79}, "notes_on_the_results": {"notes": ["By their coarse meshes of k-points, the list's energies can be several meV off.", "The sites' moments are largely cancelled by an opposed spin that is spread over the other atoms and between them.", "This is the lowest state found from two collinear starts. The list's distances and energies, per Ga, are from rougher runs with fewer k-points, on the structure relaxed from parallel spins. With the two compared states relaxed and with the full k-points, the best other state whose large spins aren't parallel lies 78 meV per Ga higher."]}}